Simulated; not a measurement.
{"formula": "ScFeIr", "space_group": "Imma", "property": "Bader charges", "method": {"name": "r²SCAN, with Bader's analysis of the density", "program": "our DFT code", "known_error": "In our tests on over 100 crystals, our DFT code's and VASP's mean charges of an element differed by 0.01 e in the median, and by about 0.3 e at most, in perchlorates, where our DFT code's match a calculation with all the electrons."}, "notes": ["A Bader charge is not an oxidation state: in a salt it's usually smaller, and in an alloy it also counts how the atoms share the space.", "Our own script averages the atoms' charges, and gives any maximum of the density on a bond between two like atoms of a non-metal or metalloid to those atoms.", "Electrons between the atoms, as in an electride, count as an atom's unless the density has a maximum there.", "The values leave out spin–orbit coupling.", "The remaining notes are on the crystal's structure and ground state.", "r²SCAN puts the magnetic metals Cr, Fe and Co too low in energy beside many of their compounds, so one that has been made can seem unstable, most of all where that element is among its competing phases.", "r²SCAN can give a metal moments that are too large, or that the real one lacks, and can choose the wrong order."], "values": {"mean_charges_e": {"Sc": 1.59, "Fe": 0.05, "Ir": -1.64}, "mean_basin_volumes_Å3": {"Sc": 10.7, "Fe": 13.3, "Ir": 23.0}}, "structure": {"cell": {"a": 4.904, "b": 5.428, "c": 7.056}, "sites": [["Sc", "4e", 0, 0.25, 0.6241], ["Fe", "4c", 0.25, 0.25, 0.25], ["Ir", "4a", 0, 0, 0]], "relaxed_in": "r²SCAN", "starting_structure": "a calculated one from the Alexandria database"}, "ground_state": {"method": "r²SCAN", "program": "our DFT code", "energy_above_hull_meV_per_atom": 76, "magnetic_order": "ferromagnetic"}, "run_times": {"this_property": ["Our DFT code, r²SCAN single point with Bader charges (6 atoms, 1,024 k-points, spin-polarised): 23 s on 16 vCPUs (AMD EPYC)."]}}